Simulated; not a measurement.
{"formula": "Ca2IrAuN", "space_group": "P4/mmm", "property": "electric field gradients and quadrupole couplings", "method": {"name": "r²SCAN", "program": "dft", "known_error": "These runs use's own PAW data, which differ from the ground state's."}, "notes": ["The gradients are for atoms at rest. Vzz is the tensor's principal value of largest size. A coupling is the size of eQVzz/h, for the isotope's tabulated quadrupole moment Q (Stone, IAEA, INDC(NDS)-0833, 2021).", "Spin–orbit coupling is left out, which can move the gradients at and beside Ir and Au. In our tests it moved some heavy elements' by next to nothing, and Bi's in Bi₂Se₃ by over half."], "caution": "Some of these results are doubtful; see the notes after them.", "structure": {"cell": {"a": 5.041, "c": 3.752}, "sites": [["Ca", "2e", 0, 0.5, 0.5], ["Ir", "1a", 0, 0, 0], ["Au", "1c", 0.5, 0.5, 0], ["N", "1b", 0, 0, 0.5]], "relaxed_in": "r²SCAN", "starting_structure": "a calculated one from the Open Quantum Materials Database"}, "values": {"sites": {"Ca": {"Vzz_1e21_V_per_m2": -3.52, "asymmetry": 0.56, "isotope": "43Ca", "quadrupole_coupling_size_MHz": 3.47, "highest_NQR_line_MHz": 0.72}, "Ir": {"Vzz_1e21_V_per_m2": -55.5, "asymmetry": 0.0, "isotope": "191Ir", "quadrupole_coupling_size_MHz": 1096, "highest_NQR_line_MHz": 548}, "Au": {"Vzz_1e21_V_per_m2": -4.46, "asymmetry": 0.0, "Vzz_axis": "along c", "isotope": "197Au", "quadrupole_coupling_size_MHz": 59.0, "highest_NQR_line_MHz": 29.5}, "N": {"Vzz_1e21_V_per_m2": -3.69, "asymmetry": 0.0, "isotope": "14N", "quadrupole_coupling_size_MHz": 1.82, "highest_NQR_line_MHz": 1.37}}}, "ground_state": {"method": "r²SCAN", "program": "dft", "energy_above_hull_meV_per_atom": 0, "magnetic_order": "none"}, "notes_on_the_results": {"notes": ["At Au, a coarser mesh of k-points changes the gradient by 9%.", "By Löwdin's projections in the DFT code, Au's d orbitals hold 9.74 electrons, and dxy + dx²−y² − (dxz + dyz)/2 − dz² is +0.02, with z along the axis of Vzz. These counts move charge from anions to cations, so they compare only between sites with like neighbours, and to about 0.03 electron. A positive imbalance makes Vzz more positive, but uneven p orbitals, which aren't counted, often outweigh it.", "The gradient at Au is less sure than the known error says. Those of linear gold(I) were 11 to 38% too small, and those of square-planar gold(III) up to 1.9 mm/s off, most of all where the measured one is near zero.", "The gradient at Ir is less sure than the known error says.", "At Ca, Ir and N, a coarser mesh of k-points may change the gradient by up to a quarter, or by 0.04 × 10²¹ V/m² where it is small."]}, "run_times": {"this_property": ["r²SCAN single point with electric field gradients (5 atoms, 3,840 k-points): 35 s on 4 vCPUs (Intel Xeon).", "r²SCAN single point with electric field gradients on a coarser k-mesh as a check (5 atoms, 1,944 k-points): 33 s on 4 vCPUs (Intel Xeon).", "r²SCAN single point (5 atoms, 882 k-points): 13 s on 4 vCPUs (AMD EPYC).", "Together these used 5.4 vCPU-minutes."]}}